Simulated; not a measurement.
{"material": "P6₃/mmc Ti₂InN(0001) on Fm-3m Ir(111)", "family": "joints between two conductors", "design": {"substrate": "Ir", "film": "Ti2InN", "fit": 1}, "method": "One abrupt interface between two stoichiometric slabs in vacuum, at 0 K, with the film strained to the substrate. Indices are on the axes of each space group's standard setting. Each crystal was relaxed beforehand in r²SCAN+rVV10 in VASP. The learned potential PET-MAD ranked its faces and endings, and with D3 chose the arrangement, and but for magnetic metals and some other magnets set the film's thinning and inner displacements and each slab's far face, which DFT holds as they are. r²SCAN+rVV10 in our DFT code (PAW, 480 eV, dipole correction) relaxed up to 6 Å on each side of the interface, and the same atoms of each slab alone, for up to three pairs of endings. The values are those of the pair with the highest work of separation less the cost of its two cuts, which is the potential's less what the bare slabs gain in DFT.", "check_against_measurements": {"summary": "The works were compared with published values for 30 pairs. The 6 pairs of solid elements, whose values rest on estimated surface energies, were 0.27 J/m² off (root mean square), but the 24 of a metal on a carbide, nitride or boride, mostly measured as liquid drops and then raised by 28% (the median by which the solid metals' calculated surface energies exceed their liquids' measured surface tensions), were 1.3 J/m² too high on average, and their differences hardly beat predicting none (1.15 against 1.26 J/m²). The work functions of 41 faces, nearly all of elements, were 0.31 eV off, and 0.11 eV too low on average. Works between other compounds, and the distance, are unchecked. About a fifth of the library was added after this comparison: most of its magnets, ordered alloys and semimetals, every crystal of over 24 atoms, and those with Pr, Nd or a noble gas.", "properties": {"work of separation": {"bar": "missed, with an error in a change of 1.18 J/m², against a bar of 0.45 and 1.44 for predicting no change", "least_change_taken_as_resolved": "1.45 J/m²"}, "contact potential": {"bar": "missed, with an error in a change of 0.41 eV, against a bar of 0.30 and 0.82 for predicting no change", "least_change_taken_as_resolved": "0.45 eV"}}}, "warnings": ["Nothing tests how far the two crystals would react in time, or whether this interface could be grown. Other faces, endings or oxygen contents can give very different values."], "substrate": {"formula": "Ir", "space_group": "Fm-3m", "lattice_lengths_A": [3.833, 3.833, 3.833], "face": "(111)", "cells_in_the_ending": 1, "outer_planes_before_relaxing": "Ir, Ir at 2.2 Å", "bare_work_function_eV": 5.63}, "film": {"formula": "Ti2InN", "space_group": "P6_3/mmc", "lattice_lengths_A": [3.065, 3.065, 13.999], "face": "(0001)", "cells_in_the_ending": 1, "outer_planes_before_relaxing": "Ti, N at 1.1 Å, Ti at 2.2 Å", "on_the_relaxed_bare_face": "each element's outermost atom lies at a depth of 0.0 Å for Ti, 1.1 Å for N and 4.5 Å for In", "note": "The lattice lengths are the unstrained crystal's, and the bare levels the strained film's.", "bare_work_function_eV": 4.92}, "fit": "3 cells of Ti₂InN(0001) on 4 of Ir(111), with [01-10] along [10-1], in 25.4 Å² and 48 atoms; the film is strained by +2.1% and +2.1% in the plane and −1.3% along its normal", "values": {"work_of_separation_J_per_m2": 6.52, "shortest_distance_across_A": 2.41, "contact_potential_eV": -0.71}, "standard_errors": {}, "definitions": {"work_of_separation_J_per_m2": "The energy to part the interface into two relaxed slabs, with the film still strained.", "shortest_distance_across_A": "The shortest distance between an atom of the substrate and one of the film.", "contact_potential_eV": "The film's work function less the substrate's, on the bare faces that join."}, "search": ["the learned potential PET-MAD, with D3's dispersion, relaxed 32 placings of 2 pairs of endings, and has a work of separation of 6.53 J/m² for this one", "Ti₂InN ends, before relaxing and in one cell of its face, in Ti, N at 1.1 Å, Ti at 2.2 Å"], "other_endings": [], "bonding": "shortest distance across 2.41 Å (Ti–Ir, the film's atom first); contacts within 1.17 times their covalent radii and 0.7 Å of both atoms' shortest: Ti–Ir 31.4 per nm² at 2.41–3.02 Å", "structure": {"cell_A": [[5.42, 0.0, 0.0], [-2.71, 4.694, 0.0], [0.0, 0.0, 38.4]], "symbols": "Ir Ir Ir Ir Ir Ir Ir Ir Ir Ir Ir Ir Ir Ir Ir Ir Ir Ir Ir Ir Ir Ir Ir Ir In Ti N Ti In Ti N Ti In Ti N Ti In Ti N Ti In Ti N Ti In Ti N Ti", "substrate_atoms": 24, "positions_from_the_learned_potential_A": [[1.36, 0.78, 6.86], [0.0, 1.56, 9.03], [0.0, 0.0, 11.23], [1.36, 0.78, 13.45], [0.04, 1.55, 15.65], [2.69, 4.66, 17.96], [0.0, 3.13, 6.86], [-1.35, 3.91, 9.03], [-1.36, 2.35, 11.23], [0.0, 3.13, 13.46], [-1.37, 3.89, 15.65], [-1.3, 2.3, 17.85], [4.07, 0.78, 6.86], [2.71, 1.56, 9.03], [2.71, -0.0, 11.23], [4.07, 0.79, 13.45], [2.71, 1.58, 15.65], [2.62, 0.04, 17.86], [2.71, 3.13, 6.86], [1.36, 3.91, 9.03], [1.36, 2.35, 11.23], [2.7, 3.14, 13.45], [1.33, 3.94, 15.66], [1.4, 2.41, 17.98], [4.35, 1.25, 31.54], [3.43, 2.82, 29.1], [-0.18, 2.82, 28.03], [4.33, 1.26, 26.96], [3.43, 2.83, 24.62], [4.33, 1.26, 22.29], [-0.2, 2.83, 21.21], [3.35, 2.85, 20.1], [1.64, 2.81, 31.54], [0.72, 4.39, 29.1], [2.53, 4.39, 28.03], [1.62, 2.82, 26.96], [0.72, 4.39, 24.62], [1.62, 2.81, 22.3], [2.54, 4.4, 21.28], [0.8, 4.33, 20.08], [-1.07, 4.38, 31.54], [0.72, 1.26, 29.1], [2.53, 1.26, 28.03], [-1.09, 4.39, 26.96], [0.72, 1.26, 24.62], [-1.07, 4.39, 22.29], [2.54, 1.24, 21.2], [0.72, 1.27, 20.08]], "relaxed_positions_A": [[1.36, 0.78, 6.86], [0.0, 1.56, 9.03], [0.0, 0.0, 11.23], [1.35, 0.78, 13.44], [0.03, 1.54, 15.64], [2.67, 4.66, 17.95], [0.0, 3.13, 6.86], [-1.35, 3.91, 9.03], [-1.36, 2.35, 11.23], [-0.01, 3.12, 13.45], [-1.38, 3.87, 15.65], [-1.34, 2.27, 17.87], [4.07, 0.78, 6.86], [2.71, 1.56, 9.03], [2.71, 0.0, 11.23], [4.06, 0.78, 13.44], [2.7, 1.56, 15.65], [2.6, 0.02, 17.87], [2.71, 3.13, 6.86], [1.36, 3.91, 9.03], [1.36, 2.35, 11.23], [2.69, 3.13, 13.44], [1.32, 3.93, 15.64], [1.37, 2.38, 17.94], [4.38, 1.32, 31.58], [3.47, 2.9, 29.14], [-0.15, 2.9, 28.07], [4.37, 1.34, 27.0], [3.47, 2.91, 24.66], [4.36, 1.35, 22.29], [-0.16, 2.91, 21.21], [3.41, 2.95, 20.09], [1.67, 2.89, 31.58], [0.76, 4.46, 29.14], [2.56, 4.46, 28.07], [1.66, 2.9, 27.0], [0.76, 4.47, 24.66], [1.65, 2.89, 22.31], [2.57, 4.48, 21.3], [0.82, 4.44, 20.08], [-1.04, 4.45, 31.58], [0.76, 1.33, 29.14], [2.56, 1.34, 28.07], [-1.05, 4.46, 27.0], [0.76, 1.34, 24.66], [-1.04, 4.47, 22.29], [2.57, 1.33, 21.2], [0.75, 1.34, 20.07]], "largest_force_eV_per_A": 0.03}, "run_times": ["structure search with the learned potential PET-MAD and D3 (48 atoms): 108 s on 16 vCPUs (AMD EPYC).", "r²SCAN+rVV10 relaxation of a slab in our DFT code, 3 runs (24 to 48 atoms): 21 to 106 s each on 16 vCPUs (AMD EPYC).", "r²SCAN+rVV10 single point of a slab in our DFT code, 3 runs (24 to 48 atoms): 29 to 184 s each on 16 vCPUs (AMD EPYC, Intel Xeon)."]}